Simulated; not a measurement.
{"formula": "Co3Ge", "space_group": "Cmcm", "property": "orbital make-up of the electronic states", "method": {"name": "r²SCAN, with Löwdin's projections of the states", "program": "our DFT code", "known_error": "In our tests on 61 crystals, our DFT code and VASP agreed within 0.05 eV on a centre and 1 point on a share nine times in ten, but another choice of orbitals often changes a share by 10 to 60% of itself, and typically moves a centre by 0.1 eV, or by 0.3 for an early metal's d and 0.7 for a metal's p."}, "notes": ["Our DFT code projects the states on free atoms' orbitals, made orthogonal by Löwdin's method, and our own script averages over energy, so counts and shares are approximate.", "A shell's centre is the mean energy of the middle 80% of its filled states, over all its element's atoms, and its marks are the means around their 10% and 90% points. Its count includes its share of the bonds, so a formally empty shell has one too.", "Energies are from the Fermi level, and states are counted down to −12 eV, or −17 for Ge 4s and Ge 4p. A shell may have gaps between its marks, so its centre is a mean and needn't be a level. Weight in a distant band can pull a mark far out, and the centre too.", "Densities of states are of both spins, and are converged to about 5%, except beside narrow peaks and in dips. Those at the Fermi level are averaged over about 0.1 eV, so beside a steep edge they take in its tail.", "The rest of the states lies in shells that aren't named, such as most elements' outer s, or in no orbital, as between the atoms. Most metals' empty p shells aren't projected on, so their neighbours' counts and shares take in part of that weight.", "The remaining notes are on the crystal's structure and ground state.", "r²SCAN puts the magnetic metals Cr, Fe and Co too low in energy beside many of their compounds, so one that has been made can seem unstable, most of all where that element is among its competing phases.", "r²SCAN can give a metal moments that are too large, or that the real one lacks, and can choose the wrong order."], "structure": {"cell": {"a": 6.019, "b": 7.812, "c": 3.842}, "sites": [["Co", "4c", 0, 0.1068, 0.25], ["Co", "8g", 0.2311, 0.3816, 0.25], ["Ge", "4c", 0, 0.6532, 0.25]], "relaxed_in": "r²SCAN", "starting_structure": "a calculated one from the Open Quantum Materials Database"}, "values": {"filled_shells": {"Co 3d": {"electrons_per_atom": 7.9, "centre_eV": -2.52, "lower_mark_eV": -4.7, "upper_mark_eV": -0.7}, "Ge 4s": {"electrons_per_atom": 1.4, "centre_eV": -10.11, "lower_mark_eV": -12.1, "upper_mark_eV": -4.8}, "Ge 4p": {"electrons_per_atom": 3.2, "centre_eV": -4.89, "lower_mark_eV": -7.6, "upper_mark_eV": -1.9}}, "states_at_the_fermi_level_per_eV_per_atom": 0.55, "mean_states_per_eV_per_atom_in_ranges_from_the_fermi_level": {"−1.5 to 0 eV": 1.07, "−0.3 to 0 eV": 0.74, "0 to 0.3 eV": 0.53, "0 to 1.5 eV": 0.79}, "shares_at_the_fermi_level_percent": {"Co 3d": 82, "Ge 4p": 8, "Ge 4s": 2, "the rest": 8}, "states_at_the_fermi_level_per_eV_per_atom_of_its_element": {"Co 3d": 0.61, "Ge 4s": 0.042, "Ge 4p": 0.19}}, "ground_state": {"method": "r²SCAN", "program": "our DFT code", "energy_above_hull_meV_per_atom": 60, "magnetic_order": "ferromagnetic"}, "notes_on_the_results": {"notes": ["Within 1.5 eV of the Fermi level the density of states, per eV and atom and averaged over about 0.1 eV, is highest (1.69) at the lower end of that range. Within 1.5 eV of the Fermi level it is lowest (0.47) at +1.45 eV.", "The remaining notes are on the crystal's structure and ground state.", "Another structure of this formula, one built by analogy with a form of Fe₃Ge, in space group Fm-3m, lies 25 meV per atom below the crystal."]}, "run_times": {"this_property": ["Our DFT code, r²SCAN single point with density of states (8 atoms, 576 k-points, 3,332-point k-mesh for the density of states, spin-polarised): 52 s on 16 vCPUs (AMD EPYC)."]}}